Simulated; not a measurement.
{"formula": "YCuOSe", "space_group": "P4/nmm", "property": "point defect", "of": {"defect": "Y on Cu's site"}, "method": {"name": "HSE06 supercell at one k-point, with the atoms held where r²SCAN left them after a search in PBEsol, and corrected for its size", "program": "VASP 6.6.1, with our DFT code for the band gap and the permittivities, and pydefect 0.10.1 for the correction"}, "notes": ["Charges from +2 to −4 were calculated, in a supercell of 64 atoms whose images lie 11.0 Å apart. There, at one mean-value k-point, away from Γ, VASP relaxed 28 defect structures with PBEsol, and then, with r²SCAN, the best at each charge that the defect held. A relaxation stops, often at its first step in the second functional, once it is predicted to gain under 4 meV more in the first or 8 meV in the second, and that gain is counted. One that runs out of steps may have up to 50 meV left. The size correction (after Kumagai and Oba) uses a static permittivity of 14 to 21 by axis.", "This Y has its usual valence at a charge of +2, so at −2 the last electrons may be trapped on the host's atoms beside it. Only the nearest neighbours are listed, so longer bonds may be left out.", "The remaining notes are on the crystal's structure and ground state.", "r²SCAN puts Cu's and Ag's filled d levels too high, so such a compound's gap is typically 0.6 to 1.1 eV too narrow, and can close."], "caution": "Some of these results are doubtful; see the notes after them.", "values": {"host_band_gap_eV": 2.43, "stable_charges": [2, 1, 0, -1, -2], "transition_levels": [{"charges": "+2/+1", "above_valence_band_eV": 1.38, "below_conduction_band_eV": 1.05}, {"charges": "+1/0", "above_valence_band_eV": 1.59, "below_conduction_band_eV": 0.84}, {"charges": "0/-1", "above_valence_band_eV": 2.13, "below_conduction_band_eV": 0.29}, {"charges": "-1/-2", "above_valence_band_eV": 2.15, "below_conduction_band_eV": 0.28}]}, "structure": {"origin_choice": 2, "cell": {"a": 3.872, "c": 8.737}, "sites": [["Y", "2c", 0.25, 0.25, 0.3723], ["Cu", "2a", 0.75, 0.25, 0], ["O", "2b", 0.75, 0.25, 0.5], ["Se", "2c", 0.25, 0.25, 0.8185]], "relaxed_in": "r²SCAN", "starting_structure": "a calculated one from the Materials Cloud three-dimensional crystals database, as copied in the data set Massive Atomic Diversity"}, "ground_state": {"method": "r²SCAN", "program": "our DFT code", "energy_above_hull_meV_per_atom": 13, "magnetic_order": "none"}, "notes_on_the_results": {"notes": ["VASP then ran HSE06 on seven of the defect's structures and on the perfect cell, with the atoms held. Those are the states that were stable in r²SCAN or might become so, and the hybrid hasn't tested any other charge. The valence-band top is the perfect cell's highest level, moved by r²SCAN's step from its k-point to the true top, and the gap of 2.4 eV is HSE06's by our DFT code.", "As the Fermi level rises through the gap, the defect's charge goes from +2 to +1, then 0, then −1, then −2. (+2/+1) lies 1.38 eV above the valence-band top and 1.05 eV below the conduction-band bottom. (+1/0) lies 1.59 eV above the valence-band top and 0.84 eV below the conduction-band bottom. (0/−1) lies 2.13 eV above the valence-band top and 0.29 eV below the conduction-band bottom. (−1/−2) lies 2.15 eV above the valence-band top and 0.28 eV below the conduction-band bottom.", "Counting from the valence-band top, the study from r²SCAN's energies, in the same gap, has (+2/+1) at 1.34 eV; (+1/0) at 1.59 eV; (0/−1) at 2.02 eV; (−1/−2) at 2.12 eV; (−2/−3) at 2.40 eV.", "At a charge of +2, it has 4 Se at 2.61 to 2.66 Å and 4 Cu at 2.98 to 3.01 Å, where Cu had 4 Se at 2.50 Å and 4 Cu at 2.74 Å. At a charge of +1, with one unpaired electron and 58% of the atoms' spin on two Y and one Cu, it has 4 Se at 2.63 to 2.71 Å and 5 Cu at 2.84 to 3.04 Å, where Cu had 4 Se at 2.50 Å and 4 Cu at 2.74 Å, and one Cu atom has moved 1.0 Å towards the defect's site. At a charge of 0, it has 4 Se at 2.61 to 2.75 Å and 5 Cu at 2.72 to 3.07 Å, where Cu had 4 Se at 2.50 Å and 4 Cu at 2.74 Å, and lies 0.3 Å off the site, and one Cu atom has moved 1.1 Å towards the defect's site. At a charge of −1, with one unpaired electron and 60% of the atoms' spin on two Y and one Cu, it has 4 Se at 2.65 to 2.78 Å and 6 Cu at 2.79 to 3.14 Å, where Cu had 4 Se at 2.50 Å and 4 Cu at 2.74 Å, and 2 Cu atoms have moved 1.0 to 1.1 Å towards the defect's site. At a charge of −2, it has 4 Se at 2.67 to 2.81 Å and 6 Cu at 2.74 to 3.17 Å, where Cu had 4 Se at 2.50 Å and 4 Cu at 2.74 Å, and 2 Cu atoms have moved 1.2 Å towards the defect's site.", "That near the conduction-band bottom, and at so high a charge, (−1/−2) may not lie in the gap at all, given the error of the correction for the cell's size.", "The charges +1 and −1 are stable by 0.11 eV at most, which is within this method's error, so they may not all be stable. HSE06 often makes so wide a gap too narrow, by a few tenths of an eV or, in the widest, by over 2 eV, so levels may lie further from one edge or both than is given, and one just inside the true gap may be missed."], "on_the_method": {"known_error": "This sort of defect wasn't checked systematically, but donors' levels deeper than 0.1 eV were 0.3 eV from measured ones on average, and anion vacancies' 0.5 eV."}}, "run_times": {"this_property": ["Our DFT code, r²SCAN single point (8 atoms, 72 k-points): 7 s on 4 vCPUs (AMD EPYC).", "Our DFT code, HSE06 single point with band energies (8 atoms, 72 k-points, bands at 1 k-point): 24 s on 16 vCPUs (AMD EPYC).", "Our DFT code, r²SCAN single point with band energies (8 atoms, 128 k-points, bands at 4 k-points): 8 s on 4 vCPUs (AMD EPYC).", "Our DFT code, r²SCAN DFPT Γ-point phonons, permittivity and Born charges with their ground state (8 atoms, 100 k-points, further k-points of its own for the field's response): 24 s on 16 vCPUs (AMD EPYC).", "pydefect, finite-size charge corrections, 35 runs: 2 to 3 s each on 4 vCPUs (AMD EPYC), summing to 75 s.", "Its runs, timed or not, include those on the perfect crystal, and the semilocal search for the defect's structures."]}}